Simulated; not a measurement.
{"formula": "Na3CrRh2Se6", "space_group": "C2/m", "property": "magnetic ground state among collinear orders", "method": {"name": "r²SCAN", "program": "dft", "known_error": "On insulators without a U in our tests, it told rightly whether a magnet has a net moment or is an antiferromagnet in 124 of 135, missed measured ordered moments by 0.4 μB on average, and gave an order to 9 of 22 that really have none. Its competing phases and elements may have used any of our builds. Put on one zero, their energies agreed within 0.13 meV per atom in nine of ten, but about one magnetic run in fifty ended in another state."}, "notes": ["The moments are spins alone, and a site's is that within a sphere whose radius is about 0.4 of its atom's shortest bond.", "A label such as Se1 counts that element's sites, in the structure's order."], "caution": "Some of these results are doubtful; see the notes after them.", "values": {"magnetic_order": "antiferromagnetic", "kind_of_order_is_decided_in_this_method": true, "net_moment_μB_per_formula_unit": 0.0, "site_moments_μB": {"Cr": [2.92, -2.92], "Se1": [0.04, -0.04], "Se2": [0.04, -0.04]}, "list_of_orders": [{"order": "the ground state's order (spins opposed in 2/3 of the Cr–Cr pairs at 6.51 Å and none at 7.03 Å)", "energy_meV_per_magnetic_atom": -2.0}, {"order": "spins opposed in 2/3 of the Cr–Cr pairs at 6.51 Å and all at 7.03 Å", "energy_meV_per_magnetic_atom": -1.9}, {"order": "spins opposed in none of the Cr–Cr pairs at 6.51 Å and all at 7.03 Å", "energy_meV_per_magnetic_atom": -0.1}, {"order": "parallel spins", "energy_meV_per_magnetic_atom": 0}]}, "structure": {"cell": {"a": 6.511, "b": 11.276, "c": 7.034, "beta": 107.96}, "sites": [["Na", "2a", 0, 0, 0], ["Na", "4g", 0, 0.3329, 0], ["Cr", "2d", 0, 0.5, 0.5], ["Rh", "4h", 0, 0.1666, 0.5], ["Se", "4i", 0.2279, 0, 0.6964], ["Se", "8j", 0.234, 0.3312, 0.6959]], "relaxed_in": "r²SCAN", "starting_structure": "a calculated one from the Alexandria database"}, "ground_state": {"method": "r²SCAN", "program": "dft", "energy_above_hull_meV_per_atom": 21}, "notes_on_the_results": {"notes": ["By their coarse meshes of k-points, the list's energies can be several meV off.", "Spins are opposed in 2/3 of the Cr–Cr pairs at 6.51 Å and in none at 7.03 Å. The spins form alternating (110) layers, 5.4 Å apart. With its spins parallel, the net moment is 3.00 μB per formula unit, which counts the spin outside the spheres too.", "This is the lowest state found from seven collinear starts. The list's distances and energies, per Cr, are from rougher runs with fewer k-points, on the structure relaxed from parallel spins. With the full k-points, and relaxed only where that promised a gain, this state lies 1.9 meV per Cr below parallel spins. Relaxing this order promised next to no gain, so its structure is the one to which the parallel start relaxed. The list leaves out the state without moments, which lies at +2724.", "Without a U, the gap in r²SCAN of a compound with moments on an open d shell can be several times too narrow."]}}